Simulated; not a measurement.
{"formula": "AgSbS2", "space_group": "Pnma", "property": "relaxed structure and formation energy", "method": {"name": "r²SCAN+rVV10", "program": "dft"}, "notes": ["A learned potential took the relaxation's first steps, and DFT finished it. No distortion of lower symmetry was looked for, except any that an order of spins or orbitals brings, so the crystal may be unstable against one.", "The values with spin–orbit coupling rest on a further run, with no atom moved. All the others leave it out.", "The hull is built from a list of measured and predicted phases of these elements, in the same method. Most of those were relaxed by a learned potential and then loosely by DFT, which in a few left the potential's cell as it was.", "In our tests the cohesive energies of 22 transition metals missed by 0.4 eV per atom on average, and a compound carries its elements' errors in proportion.", "A label such as S1 counts that element's sites, in the structure's order.", "The formation energy is relative to fcc Ag, rhombohedral Sb and orthorhombic S₈.", "r²SCAN+rVV10 puts Cu's and Ag's filled d levels too high, so such a compound's gap is typically 0.6 to 1.1 eV too narrow, and can close."], "structure": {"cell": {"a": 6.195, "b": 3.858, "c": 15.555}, "sites": [["Ag", "4c", 0.2364, 0.25, 0.1784], ["Sb", "4c", 0.2417, 0.25, 0.9427], ["S", "4c", 0.1315, 0.25, 0.5813], ["S", "4c", 0.3261, 0.25, 0.3351]], "relaxed_in": "r²SCAN+rVV10", "before_relaxation": {"source": "a calculated one from the Open Quantum Materials Database", "space_group": "Pnma", "cell": {"a": 6.36, "b": 3.923, "c": 15.574}, "sites": [["Ag", "4c", 0.2326, 0.25, 0.1793], ["Sb", "4c", 0.2485, 0.25, 0.9438], ["S", "4c", 0.1313, 0.25, 0.5828], ["S", "4c", 0.331, 0.25, 0.3366]]}}, "values": {"formation_energy_eV_per_atom": -0.245, "energy_above_hull_meV_per_atom": 16, "cohesive_energy_eV_per_atom": 3.27, "band_gap_eV": 1.52, "gap_is_direct": false, "least_direct_gap_eV": 1.55, "density_g_per_cm3": 5.25, "volume_Å3_per_atom": 23.24, "magnetic_order": "none", "formation_energy_with_spin_orbit_eV_per_atom": -0.238, "band_gap_with_spin_orbit_eV": 1.48, "least_direct_gap_with_spin_orbit_eV": 1.52, "dimensions_of_bonding": 3, "is_polar": false, "nearest_neighbours_Å": {"Sb–S": 2.44, "Ag–S": 2.5}, "neighbours": {"Ag": "4 S (1 at 2.50, 1 at 2.55 and 2 at 2.58 Å) [AgS₄ tetrahedron, angles 97 to 120°]", "Sb": "5 S (1 at 2.44, 2 at 2.59 and 2 at 3.00 Å)", "S1": "3 Sb (1 at 2.44 and 2 at 3.00 Å) and 2 Ag at 2.58 Å", "S2": "2 Ag at 2.50 and 2.55 Å and 2 Sb at 2.59 Å"}, "shortest_distances_of_other_pairs_Å": {"Ag–Sb": 3.67, "Ag–Ag": 3.81, "Sb–Sb": 3.86}, "lowest_mixture_of_other_formulas": [{"formula": "Ag3SbS3", "space_group": "P2_1/c", "share_of_atoms": 0.583, "formation_energy_eV_per_atom": -0.21, "structure_is_from": "the Materials Project"}, {"formula": "Sb2S3", "space_group": "Pnma", "share_of_atoms": 0.417, "formation_energy_eV_per_atom": -0.319, "structure_is_from": "the Materials Project"}], "energy_above_that_mixture_meV_per_atom": 11}, "measured": ["Measured on AgSbS2 (phase not stated): band gap 1.72 eV.", "Measured on AgSbS2 (miargyrite, monoclinic, Cc): band gap 1.72 eV (powder, diffuse reflectance spectroscopy).", "Measured on AgSbS2 (miargyrite, C2/c): density 5.25 g/cm³.", "Measured on AgSbS2 (miargyrite, C2/c): density 5.36 g/cm³.", "Measured on AgSbS2 (phase not stated): formation enthalpy -103 kJ/mol (298 K, EMF).", "Measured on AgSbS2 (C2/c): volume 23.17 Å³/atom (diffraction)."], "notes_on_the_results": {"notes": ["Through its 4 S, Ag shares an edge with 1 Sb, and corners with 4 Ag (Ag–S–Ag 97 to 98°) and 8 Sb. Through its 5 S, Sb shares edges with 1 Ag and 4 Sb, and corners with 8 Ag.", "The strongest bonds, judged by their lengths, form layers, but the longer bonds between those, of which the shortest is Sb–S at 3.00 Å, add up to enough for the network to count as three-dimensional. They wouldn't if all were about 0.1 Å longer, so calling it three-dimensional says little about how firmly the layers hold.", "The crystal lies 16 meV per atom above another structure of this formula, a measured one (COD 9002733) in space group C2/c. That structure has a formation energy of −0.260 eV per atom and 23.2 Å³ per atom, and is listed with 16 atoms in its primitive cell. On its own mesh of k-points, that structure's gap is 1.6 eV in r²SCAN+rVV10.", "No moments survive from a start with parallel spins.", "The band gap is indirect, from a point near k = (0.24, 0.09, 0) to a point near k = (0.2, 0, 0). At their nearest, the two edges' k-points lie 0.15 Å⁻¹ apart. The least direct gap lies at a point near k = (0.2, 0, 0). Here k is in the reciprocal axes of the conventional cell."], "on_the_method": {"known_error": "On compounds with a large volume per atom in our tests, it missed measured formation enthalpies by 0.06 eV per atom and volumes by 1.7% on average. Its competing phases and elements may have used any of our builds. Put on one zero, their energies agreed within 0.13 meV per atom in nine of ten, but about one magnetic run in fifty ended in another state."}}, "run_times": {"relaxation_and_ground_state": ["The learned potential PET-MAD, first guess at the structure, which DFT may not use (16 atoms): 18 s on 4 vCPUs (AMD EPYC).", "r²SCAN+rVV10 single point, 2 runs (16 atoms): 12 s (16 k-points) and 22 s (24 k-points, spin-polarised) on 4 vCPUs (Intel Xeon).", "r²SCAN+rVV10 relaxation, 2 runs (16 atoms): 20 s (100 k-points, 5 steps) and 30 s (24 k-points, 10 steps) on 16 vCPUs (Intel Xeon).", "r²SCAN+rVV10 single point with band energies (16 atoms, 24 k-points, bands at 57 k-points): 18 s on 16 vCPUs (Intel Xeon).", "r²SCAN+rVV10 single point with band energies (16 atoms, 24 k-points, bands at 18 k-points): 27 s on 4 vCPUs (Intel Xeon).", "r²SCAN+rVV10+SOC single point with band energies (16 atoms, 16 k-points, bands at 13 k-points): 18 s on 16 vCPUs (Intel Xeon).", "Together these used 28 vCPU-minutes."]}}